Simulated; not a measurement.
{"formula": "CsAmCdPo3", "space_group": "Cmcm", "property": "relaxed structure and formation energy", "method": {"name": "r²SCAN+rVV10", "program": "dft", "known_error": "On compounds of Pa to Cm in our tests, with or without rVV10, it missed over 50 measured formation enthalpies by 0.07 to 0.08 eV per atom and 147 volumes by 2.2% on average."}, "notes": ["DFT took every step of the relaxation. No distortion of lower symmetry was looked for, except any that an order of spins or orbitals brings, so the crystal may be unstable against one.", "The values with spin–orbit coupling rest on a further run, with no atom moved and the spins started along c. All the others leave it out. With Pa to Cm we haven't tested the coupling's effect on the formation energy against measurement, and it can differ much between functionals and between programs.", "The hull is built from a list of measured and predicted phases of these elements, in the same method. Most of those were relaxed by a learned potential and then loosely by DFT, which in a few left the potential's cell as it was.", "In our tests the cohesive energies of Th to Cm missed by up to 1 eV per atom.", "Without spin–orbit coupling, which lowers free atoms of Tl, Pb, Bi and Po, the cohesive energy is too high.", "The density takes Po's mass number as 209.", "The density takes Am's mass number as 243.", "The states at the Fermi level are averaged over about 0.1 eV.", "A label such as Po1 counts that element's sites, in the structure's order.", "Our list of phases has no other structure of this formula, so none was compared.", "Nearly all the compounds of Am and Po from which the hull is built are copies of like elements' compounds, so a missing competing phase is likelier than usual.", "A partly filled 5f shell has several states in r²SCAN, and a calculation can end in one that is up to 0.1 eV per atom above the lowest, with another gap and another ranking of the magnetic orders. In our tests, r²SCAN's volumes for metals with moments on americium ran from 4 to 15% too large. In our tests against measurement, r²SCAN bound trivalent americium too weakly, by about 0.8 eV for each Am atom, and tetravalent by 0.4. So it can make americium divalent where it really isn't.", "The moments on americium are the spins alone, without the orbital moment. In trivalent americium, the usual kind, the orbital moment cancels the spin, so americium may really have no moment.", "DFT can miss strong correlation in the 5f bands of americium, so the real states at the Fermi level may be quite different.", "r²SCAN+rVV10 can give a metal moments that are too large, or that the real one lacks, and can choose the wrong order."], "caution": "Some of these results are doubtful; see the notes after them.", "values": {"formation_energy_eV_per_atom": -0.95, "energy_above_hull_meV_per_atom": 0, "cohesive_energy_eV_per_atom": 2.96, "band_gap_eV": 0.0, "states_at_fermi_level_per_eV_per_atom": 0.43, "unenhanced_sommerfeld_coefficient_mJ_per_K2_per_mol_of_atoms": 1.02, "density_g_per_cm3": 7.73, "volume_Å3_per_atom": 39.93, "magnetic_order": "antiferromagnetic", "kind_of_order_is_decided_in_this_method": false, "net_moment_μB_per_formula_unit": 0.0, "formation_energy_with_spin_orbit_eV_per_atom": -0.898, "band_gap_with_spin_orbit_eV": 0.0, "states_at_fermi_level_with_spin_orbit_per_eV_per_atom": 0.55, "dimensions_of_bonding": 3, "is_polar": false, "nearest_neighbours_Å": {"Cd–Po": 2.9, "Am–Po": 3.25, "Cs–Po": 3.85}, "neighbours": {"Cs": "8 Po (2 at 3.85, 4 at 3.96 and 2 at 4.15 Å) and 2 Cd at 4.23 Å", "Am": "6 Po at 3.25 Å [octahedron, angles 86 to 94°]", "Cd": "4 Po (2 at 2.90 and 2 at 2.96 Å), 4 Am at 3.90 Å and 2 Cs at 4.23 Å", "Po1": "2 Cd at 2.96 Å, 2 Am at 3.25 Å and 2 Cs at 3.85 Å", "Po2": "1 Cd at 2.90 Å, 2 Am at 3.25 Å and 3 Cs (2 at 3.96 and 1 at 4.15 Å)"}, "lowest_mixture_of_other_formulas": [{"formula": "Cs2Cd3Po4", "space_group": "Ibam", "share_of_atoms": 0.5, "formation_energy_eV_per_atom": -0.697, "structure_is_by_analogy": true}, {"formula": "CsAm2Po3", "space_group": "P6_3/mmc", "share_of_atoms": 0.333, "formation_energy_eV_per_atom": -1.295, "structure_is_by_analogy": true}, {"formula": "AmPo2", "space_group": "P4/nmm", "share_of_atoms": 0.167, "formation_energy_eV_per_atom": -1.01, "structure_is_by_analogy": true}], "energy_above_that_mixture_meV_per_atom": -1}, "structure": {"cell": {"a": 4.662, "b": 16.841, "c": 12.205}, "sites": [["Cs", "4c", 0, 0.2505, 0.25], ["Am", "4a", 0, 0, 0], ["Cd", "4c", 0, 0.541, 0.25], ["Po", "4c", 0, 0.9328, 0.25], ["Po", "8f", 0, 0.3698, 0.5471]], "relaxed_in": "r²SCAN+rVV10", "before_relaxation": {"source": "a guess, made by putting other elements into another crystal's structure, with its cell estimated from like compounds, by learned potentials and a fit to DFT's volumes", "space_group": "Cmcm", "cell": {"a": 4.683, "b": 17.253, "c": 12.314}, "sites": [["Cs", "4c", 0, 0.2526, 0.25], ["Am", "4a", 0, 0, 0], ["Cd", "4c", 0, 0.5386, 0.25], ["Po", "4c", 0, 0.9357, 0.25], ["Po", "8f", 0, 0.3769, 0.5515]]}}, "notes_on_the_results": {"notes": ["The formation energy is relative to bcc Cs, double hcp Am (antiferromagnetic in r²SCAN+rVV10, unlike the real metal), hcp Cd and simple cubic Po.", "The relaxed crystal is itself among the listed phases, one built by analogy with a form of CsNdCdTe₃.", "Polonium and americium have no stable isotopes, so this crystal is radioactive.", "The magnetic order is undecided, since the lowest states are too close to rank with confidence."]}, "run_times": {"relaxation_and_ground_state": ["r²SCAN+rVV10 single point (12 atoms, 24 k-points, spin-polarised): 2.9 min on 4 vCPUs (Intel Xeon).", "r²SCAN+rVV10 single point, 9 runs (spin-polarised, light settings): from 50 s (12 atoms, 96 k-points) to 3.3 min (24 atoms, 48 k-points) on 16 vCPUs (Intel Xeon), summing to 18 min.", "r²SCAN+rVV10 relaxation, 4 runs (spin-polarised): from 3.9 min (12 atoms, 180 k-points, 2 steps) to 12 min (24 atoms, 96 k-points, 3 steps) on 16 vCPUs, summing to 26 min.", "r²SCAN+rVV10 single point with band energies (24 atoms, 96 k-points, bands at 77 k-points, spin-polarised): 11 min on 16 vCPUs (Intel Xeon).", "r²SCAN+rVV10 single point with density of states (24 atoms, 24 k-points, 192-point k-mesh for the density of states, spin-polarised): 3.0 min on 16 vCPUs (Intel Xeon).", "r²SCAN+rVV10+SOC single point with density of states (24 atoms, 24 k-points, 192-point k-mesh for the density of states): 62 min on 16 vCPUs (Intel Xeon).", "Together these used 32 vCPU-hours."]}}